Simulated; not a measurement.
{"formula": "FeInGaF6", "space_group": "C2", "property": "refractive index and optical absorption", "method": {"name": "r²SCAN+U by independent particles, moved to HSE06's gap, without excitons, local fields, phonons or spin–orbit coupling", "program": "dft", "known_error": "We have no test on magnets, and in our tests on 54 other crystals with direct gaps over 1.2 eV, it missed the refractive index measured below the gap by 3% on average."}, "notes": ["In a magnet one shift for all transitions is crude, and those within an ion's own shell, which colour many such crystals, are missing.", "Spin–orbit coupling, which is left out, may change the gap and this spectrum.", "The onsets share the error of HSE06's gap. In our tests on 44 magnetic insulators of 3d metals, HSE06 missed the measured gap, mostly an edge of absorption, by 0.7 eV on average, and was usually too wide.", "Coordinates of k are in the reciprocal axes of the conventional cell.", "The remaining notes are on the crystal's structure and ground state.", "The crystal's structure is within 0.1 Å of space group P312.", "In our tests on five chlorides and bromides, the gap in r²SCAN with a U was up to 1.5 eV too narrow. We have tested no fluoride, whose gap may be several eV too narrow.", "r²SCAN+U can choose the wrong magnetic order, or give one to a crystal that really has none.", "With a U, an order of the d orbitals can distort a crystal far more than it really does."], "caution": "The crystal's structure or ground state is in some doubt; see the notes after the results.", "values": {"refractive_index_at_long_wavelengths": 1.61, "electronic_permittivity": 2.59, "refractive_index_at_589_nm": 1.65, "refractive_index_at_589_nm_by_polarisation": {"along c": 1.64, "along b": 1.65, "along a": 1.65}, "birefringence_at_long_wavelengths": 0.006, "birefringence_at_589_nm": 0.01, "abbe_number": 23, "onset_of_direct_absorption_at_1_per_μm_eV": 4.68, "onset_above_band_gap_eV": 1.04, "onset_of_direct_absorption_at_10_per_μm_eV": 4.88, "direct_absorption_at_589_nm_per_μm": 0, "efficiency_of_an_ideal_solar_cell_0.5_μm_thick_by_direct_absorption_percent": 0.0}, "structure": {"cell": {"a": 5.357, "b": 9.316, "c": 5.87, "beta": 90.08}, "sites": [["Fe", "2a", 0, 0, 0], ["In", "2b", 0, 0.6645, 0.5], ["Ga", "2a", 0, 0.3333, 0], ["F", "4c", 0.121, 0.1781, 0.8196], ["F", "4c", 0.1656, 0.47, 0.8154], ["F", "4c", 0.2027, 0.8473, 0.8228]], "relaxed_in": "r²SCAN+U (U = 2.5 eV on Fe)", "starting_structure": "a calculated one from the Alexandria database"}, "ground_state": {"method": "r²SCAN+U", "program": "dft", "energy_above_hull_meV_per_atom": 37, "magnetic_order": "ferromagnetic", "kind_of_order_is_decided_in_this_method": false}, "notes_on_the_results": {"notes": ["Every transition is moved up by 0.62 eV, which makes the least direct gap 3.84 eV, as in HSE06. The band gap in HSE06 is 3.64 eV, and without a phonon or the flip of a spin nothing is absorbed between the two.", "The transition across r²SCAN+U's least direct gap, at the zone-boundary point k = (0, 0, 0.5), is forbidden or nearly so: its Kane energy 2|p|²/m is under 0.01 eV. The first transition at that point whose mean Kane energy is 1 eV or more lies 0.82 eV higher.", "Direct absorption that is under 1 per μm, but can still matter in a thick piece, begins at the least direct gap of 3.84 eV.", "Some polarisation reaches 1 per μm at 4.65 eV, and at 4.84 eV all of them do, a spread of 0.19 eV. The first polarisation lies at 8° from c and the last along a, 80° apart.", "Up to 11 eV, the mean ε₂, smoothed, has peaks of 3.2 at 5.5 eV, 2.4 at 6.7 eV, 1.5 at 8.8 eV and 1.4 at 10.2 eV.", "The remaining notes are on the crystal's structure and ground state.", "The crystal's relaxation began in space group P312 with 9 atoms in the primitive cell, and didn't keep that symmetry.", "The magnetic order is undecided, since the lowest states are too close to rank with confidence.", "The gap depends on the order: in r²SCAN+U and on the same k-points, another state, with opposed spins and no net moment, has a gap that is 0.06 eV wider."]}, "run_times": {"this_property": ["HSE06 single point with band energies (9 atoms, 36 k-points, bands at 4 k-points, spin-polarised): 43 s on 16 vCPUs (AMD EPYC).", "r²SCAN+U single point with independent-particle optics, 2 runs (9 atoms, 288 k-points, spin-polarised): 46 s (1 k-point for the optics, 21 empty bands) and 4.2 min (36 empty bands) on 16 vCPUs (AMD EPYC).", "Together these used 90 vCPU-minutes."]}}